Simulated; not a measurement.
{"material": "amorphous Ti₀.₆Si₀.₄O₂ on GaN", "family": "amorphous insulators on GaN and silicon carbide", "design": {"channel": "GaN", "host": "Ti", "guest": "Si", "share": 0.4, "nitrogen": 0}, "what": "one periodic stack of amorphous Ti₀.₆Si₀.₄O₂ and GaN(0001), with two interfaces", "formula": "Ga120Ti23H18N120O85Si15", "method": "Quenched from the melt with the learned potential PET-MAD, and partly relaxed in r²SCAN with the channel's inner planes held. The barriers use this stack's line-up, HSE06 edges for the channel, and dielectric-dependent PBE0 edges for the vibrating glass. The channel is two mirrored halves, whose backs are capped with hydrogen and face each other across a gap.", "check_against_measurements": {"summary": "Barriers for holes were compared with 18 photoemission values from three groups, mostly of simple oxides on GaN. A change of insulator within one group's values was 0.63 eV off, against 1.03 eV for predicting no change, but among the metal oxides alone it was hardly better than predicting no change. Barriers for electrons failed the same check (1.6 eV off, no better than no change), and oxynitrides, the interface's own dipole and the other properties are unchecked.", "properties": {"barrier for holes": {"bar": "missed, with an error in a change of 0.63 eV, where 0.5 was allowed and predicting no change gives 1.03", "least_change_taken_as_resolved": "0.65 eV"}}, "failed": {"barrier for electrons": "an error in a change of 1.63 eV, against a bar of 0.50 and 1.60 for predicting no change"}}, "known_limit": "Against 12 measured cases on GaN and SiC, ten of this method's conduction edges were within about 0.8 eV, as often high as low. MgO's was about 3 eV too low, and that of an oxide of Al and Ti 1.5 eV too high. So a change in the barrier for electrons between insulators was no better than predicting none.", "caveats": ["By our own rule, a cell is partly crystallised if its cations' strongest Bragg peak is over half a perfect crystal's. Glassy ones have 0.15 to 0.4 of it, and some lie between.", "The hybrid's gaps of these glasses can miss those of real films by about 2 eV either way. Silica's is 9.9 eV against a measured 8.9 (Afanas'ev and Stesmans, 2000), and MgO's barriers on GaN are 2.3 eV for holes and 0.1 for electrons, against a measured 1.2 and 2.8 (Supardan and colleagues, 2019)."], "against_photoemission": "This very pair wasn't compared. In the check's TiO₂ on GaN, the insulator's conduction edge over the channel's valence edge is 0.53 eV above one group's measured value, and the barrier for holes is 0.34 eV above one group's measured value. This design may miss by another amount.", "quench_ps": 13.8, "partly_crystallised": false, "strongest_bragg_peak_of_the_cations": 0.253, "barriers_ev": {"electrons": 1.409, "holes": 1.556}, "r2scan_gap_at_one_k_point_ev": 2.224, "largest_force_left_ev_angstrom": 0.032, "structure_from_learned_potential": {"lattice_angstrom": [[9.567, 5.524, 0.0], [-9.567, 5.524, 0.0], [0.0, 0.0, 46.752]], "sites_fractional": [["Ga", 0.0002, 0.5007, 0.6014], ["Ga", 0.1621, 0.8347, 0.5992], ["Ga", 0.996, 0.9974, 0.5969], ["Ga", 0.1664, 0.3316, 0.5987], ["Ga", 0.3312, 0.6661, 0.6004], ["Ga", 0.3339, 0.1633, 0.6013], ["Ga", 0.4978, 0.4965, 0.6005], ["Ga", 0.659, 0.8274, 0.5994], ["Ga", 0.5015, 0.0034, 0.5986], ["Ga", 0.6704, 0.3344, 0.6005], ["Ga", 0.8327, 0.6653, 0.6001], ["Ga", 0.8276, 0.1567, 0.5988], ["N", 0.1655, 0.6679, 0.587], ["N", 0.3296, 0.9983, 0.5861], ["N", 0.1666, 0.163, 0.5862], ["N", 0.3327, 0.4999, 0.5861], ["N", 0.4956, 0.8339, 0.5861], ["N", 0.4997, 0.3302, 0.5874], ["N", 0.6655, 0.661, 0.5867], ["N", 0.8278, 0.9903, 0.5843], ["N", 0.67, 0.1703, 0.5854], ["N", 0.8368, 0.5026, 0.5859], ["N", 0.9955, 0.8307, 0.5853], ["N", 0.9971, 0.3305, 0.5879], ["Ga", 0.1665, 0.6667, 0.5449], ["Ga", 0.3327, 0.0001, 0.5445], ["Ga", 0.1675, 0.1662, 0.5443], ["Ga", 0.3339, 0.5005, 0.5445], ["Ga", 0.4993, 0.8334, 0.5444], ["Ga", 0.5002, 0.3329, 0.5452], ["Ga", 0.6669, 0.6657, 0.5448], ["Ga", 0.8323, 0.9985, 0.5435], ["Ga", 0.6673, 0.1678, 0.5442], ["Ga", 0.8341, 0.5006, 0.5447], ["Ga", 0.9991, 0.8323, 0.5439], ["Ga", 0.9993, 0.3334, 0.545], ["N", 0.0, 0.5, 0.5309], ["N", 0.1667, 0.8333, 0.5309], ["N", 0.0, 0.0, 0.5309], ["N", 0.1667, 0.3333, 0.5309], ["N", 0.3333, 0.6667, 0.5309], ["N", 0.3333, 0.1667, 0.5309], ["N", 0.5, 0.5, 0.5309], ["N", 0.6667, 0.8333, 0.5309], ["N", 0.5, 0.0, 0.5309], ["N", 0.6667, 0.3333, 0.5309], ["N", 0.8333, 0.6667, 0.5309], ["N", 0.8333, 0.1667, 0.5309], ["Ga", 0.0, 0.5, 0.489], ["Ga", 0.1667, 0.8333, 0.489], ["Ga", 0.0, 0.0, 0.489], ["Ga", 0.1667, 0.3333, 0.489], ["Ga", 0.3333, 0.6667, 0.489], ["Ga", 0.3333, 0.1667, 0.489], ["Ga", 0.5, 0.5, 0.489], ["Ga", 0.6667, 0.8333, 0.489], ["Ga", 0.5, 0.0, 0.489], ["Ga", 0.6667, 0.3333, 0.489], ["Ga", 0.8333, 0.6667, 0.489], ["Ga", 0.8333, 0.1667, 0.489], ["N", 0.1667, 0.6667, 0.4753], ["N", 0.3333, 1.0, 0.4753], ["N", 0.1667, 0.1667, 0.4753], ["N", 0.3333, 0.5, 0.4753], ["N", 0.5, 0.8333, 0.4753], ["N", 0.5, 0.3333, 0.4753], ["N", 0.6667, 0.6667, 0.4753], ["N", 0.8333, 1.0, 0.4753], ["N", 0.6667, 0.1667, 0.4753], ["N", 0.8333, 0.5, 0.4753], ["N", 0.0, 0.8333, 0.4753], ["N", 1.0, 0.3333, 0.4753], ["Ga", 0.1667, 0.6667, 0.4335], ["Ga", 0.3333, 1.0, 0.4335], ["Ga", 0.1667, 0.1667, 0.4335], ["Ga", 0.3333, 0.5, 0.4335], ["Ga", 0.5, 0.8333, 0.4335], ["Ga", 0.5, 0.3333, 0.4335], ["Ga", 0.6667, 0.6667, 0.4335], ["Ga", 0.8333, 1.0, 0.4335], ["Ga", 0.6667, 0.1667, 0.4335], ["Ga", 0.8333, 0.5, 0.4335], ["Ga", 0.0, 0.8333, 0.4335], ["Ga", 1.0, 0.3333, 0.4335], ["N", 0.0, 0.5, 0.4198], ["N", 0.1667, 0.8333, 0.4198], ["N", 0.0, 0.0, 0.4198], ["N", 0.1667, 0.3333, 0.4198], ["N", 0.3333, 0.6667, 0.4198], ["N", 0.3333, 0.1667, 0.4198], ["N", 0.5, 0.5, 0.4198], ["N", 0.6667, 0.8333, 0.4198], ["N", 0.5, 0.0, 0.4198], ["N", 0.6667, 0.3333, 0.4198], ["N", 0.8333, 0.6667, 0.4198], ["N", 0.8333, 0.1667, 0.4198], ["Ga", 0.0, 0.5, 0.3779], ["Ga", 0.1667, 0.8333, 0.3779], ["Ga", 0.0, 0.0, 0.3779], ["Ga", 0.1667, 0.3333, 0.3779], ["Ga", 0.3333, 0.6667, 0.3779], ["Ga", 0.3333, 0.1667, 0.3779], ["Ga", 0.5, 0.5, 0.3779], ["Ga", 0.6667, 0.8333, 0.3779], ["Ga", 0.5, 0.0, 0.3779], ["Ga", 0.6667, 0.3333, 0.3779], ["Ga", 0.8333, 0.6667, 0.3779], ["Ga", 0.8333, 0.1667, 0.3779], ["N", 0.1667, 0.6667, 0.3642], ["N", 0.3333, 1.0, 0.3642], ["N", 0.1667, 0.1667, 0.3642], ["N", 0.3333, 0.5, 0.3642], ["N", 0.5, 0.8333, 0.3642], ["N", 0.5, 0.3333, 0.3642], ["N", 0.6667, 0.6667, 0.3642], ["N", 0.8333, 1.0, 0.3642], ["N", 0.6667, 0.1667, 0.3642], ["N", 0.8333, 0.5, 0.3642], ["N", 0.0, 0.8333, 0.3642], ["N", 1.0, 0.3333, 0.3642], ["H", 0.3333, 1.0, 0.3424], ["H", 0.1667, 0.1667, 0.3424], ["H", 0.3333, 0.5, 0.3424], ["H", 0.5, 0.8333, 0.3424], ["H", 0.6667, 0.6667, 0.3424], ["H", 0.6667, 0.1667, 0.3424], ["H", 0.8333, 0.5, 0.3424], ["H", 0.0, 0.8333, 0.3424], ["H", 1.0, 0.3333, 0.3424], ["Ga", 0.9918, 0.4997, 0.9994], ["Ga", 0.1618, 0.8353, 0.9996], ["Ga", 0.9967, 0.9988, 0.9993], ["Ga", 0.1649, 0.3314, 0.0006], ["Ga", 0.3196, 0.6579, 0.9982], ["Ga", 0.3298, 0.1665, 0.9989], ["Ga", 0.4942, 0.4968, 0.0014], ["Ga", 0.6631, 0.8333, 0.9989], ["Ga", 0.4951, 0.0012, 0.0004], ["Ga", 0.6614, 0.3306, 0.0042], ["Ga", 0.8266, 0.6623, 0.9989], ["Ga", 0.8334, 0.1663, 0.0014], ["N", 0.1592, 0.6675, 0.0131], ["N", 0.3288, 0.0013, 0.0138], ["N", 0.1629, 0.1641, 0.0141], ["N", 0.3299, 0.4995, 0.0142], ["N", 0.4913, 0.8287, 0.0113], ["N", 0.4926, 0.3309, 0.0148], ["N", 0.661, 0.6649, 0.013], ["N", 0.829, 0.9957, 0.014], ["N", 0.6655, 0.1636, 0.0146], ["N", 0.8299, 0.5007, 0.0148], ["N", 0.9915, 0.8295, 0.013], ["N", 0.0006, 0.3376, 0.0136], ["Ga", 0.1658, 0.667, 0.0549], ["Ga", 0.3325, 0.0005, 0.0553], ["Ga", 0.1664, 0.1661, 0.0554], ["Ga", 0.3328, 0.5002, 0.0556], ["Ga", 0.4987, 0.8322, 0.0544], ["Ga", 0.4979, 0.3326, 0.0561], ["Ga", 0.6665, 0.6667, 0.0551], ["Ga", 0.8331, 0.9989, 0.0554], ["Ga", 0.6668, 0.1656, 0.0561], ["Ga", 0.8343, 0.5013, 0.056], ["Ga", 0.9988, 0.8329, 0.0549], ["Ga", 0.0007, 0.3346, 0.0554], ["N", 0.0, 0.5, 0.0692], ["N", 0.1667, 0.8333, 0.0692], ["N", 0.0, 0.0, 0.0692], ["N", 0.1667, 0.3333, 0.0692], ["N", 0.3333, 0.6667, 0.0692], ["N", 0.3333, 0.1667, 0.0692], ["N", 0.5, 0.5, 0.0692], ["N", 0.6667, 0.8333, 0.0692], ["N", 0.5, 0.0, 0.0692], ["N", 0.6667, 0.3333, 0.0692], ["N", 0.8333, 0.6667, 0.0692], ["N", 0.8333, 0.1667, 0.0692], ["Ga", 0.0, 0.5, 0.1111], ["Ga", 0.1667, 0.8333, 0.1111], ["Ga", 0.0, 0.0, 0.1111], ["Ga", 0.1667, 0.3333, 0.1111], ["Ga", 0.3333, 0.6667, 0.1111], ["Ga", 0.3333, 0.1667, 0.1111], ["Ga", 0.5, 0.5, 0.1111], ["Ga", 0.6667, 0.8333, 0.1111], ["Ga", 0.5, 0.0, 0.1111], ["Ga", 0.6667, 0.3333, 0.1111], ["Ga", 0.8333, 0.6667, 0.1111], ["Ga", 0.8333, 0.1667, 0.1111], ["N", 0.1667, 0.6667, 0.1248], ["N", 0.3333, 1.0, 0.1248], ["N", 0.1667, 0.1667, 0.1248], ["N", 0.3333, 0.5, 0.1248], ["N", 0.5, 0.8333, 0.1248], ["N", 0.5, 0.3333, 0.1248], ["N", 0.6667, 0.6667, 0.1248], ["N", 0.8333, 1.0, 0.1248], ["N", 0.6667, 0.1667, 0.1248], ["N", 0.8333, 0.5, 0.1248], ["N", 0.0, 0.8333, 0.1248], ["N", 1.0, 0.3333, 0.1248], ["Ga", 0.1667, 0.6667, 0.1667], ["Ga", 0.3333, 1.0, 0.1667], ["Ga", 0.1667, 0.1667, 0.1667], ["Ga", 0.3333, 0.5, 0.1667], ["Ga", 0.5, 0.8333, 0.1667], ["Ga", 0.5, 0.3333, 0.1667], ["Ga", 0.6667, 0.6667, 0.1667], ["Ga", 0.8333, 1.0, 0.1667], ["Ga", 0.6667, 0.1667, 0.1667], ["Ga", 0.8333, 0.5, 0.1667], ["Ga", 0.0, 0.8333, 0.1667], ["Ga", 1.0, 0.3333, 0.1667], ["N", 0.0, 0.5, 0.1803], ["N", 0.1667, 0.8333, 0.1803], ["N", 0.0, 0.0, 0.1803], ["N", 0.1667, 0.3333, 0.1803], ["N", 0.3333, 0.6667, 0.1803], ["N", 0.3333, 0.1667, 0.1803], ["N", 0.5, 0.5, 0.1803], ["N", 0.6667, 0.8333, 0.1803], ["N", 0.5, 0.0, 0.1803], ["N", 0.6667, 0.3333, 0.1803], ["N", 0.8333, 0.6667, 0.1803], ["N", 0.8333, 0.1667, 0.1803], ["Ga", 0.0, 0.5, 0.2222], ["Ga", 0.1667, 0.8333, 0.2222], ["Ga", 0.0, 0.0, 0.2222], ["Ga", 0.1667, 0.3333, 0.2222], ["Ga", 0.3333, 0.6667, 0.2222], ["Ga", 0.3333, 0.1667, 0.2222], ["Ga", 0.5, 0.5, 0.2222], ["Ga", 0.6667, 0.8333, 0.2222], ["Ga", 0.5, 0.0, 0.2222], ["Ga", 0.6667, 0.3333, 0.2222], ["Ga", 0.8333, 0.6667, 0.2222], ["Ga", 0.8333, 0.1667, 0.2222], ["N", 0.1667, 0.6667, 0.2359], ["N", 0.3333, 1.0, 0.2359], ["N", 0.1667, 0.1667, 0.2359], ["N", 0.3333, 0.5, 0.2359], ["N", 0.5, 0.8333, 0.2359], ["N", 0.5, 0.3333, 0.2359], ["N", 0.6667, 0.6667, 0.2359], ["N", 0.8333, 1.0, 0.2359], ["N", 0.6667, 0.1667, 0.2359], ["N", 0.8333, 0.5, 0.2359], ["N", 0.0, 0.8333, 0.2359], ["N", 1.0, 0.3333, 0.2359], ["H", 0.3333, 1.0, 0.2577], ["H", 0.1667, 0.1667, 0.2577], ["H", 0.3333, 0.5, 0.2577], ["H", 0.5, 0.8333, 0.2577], ["H", 0.6667, 0.6667, 0.2577], ["H", 0.6667, 0.1667, 0.2577], ["H", 0.8333, 0.5, 0.2577], ["H", 0.0, 0.8333, 0.2577], ["H", 1.0, 0.3333, 0.2577], ["O", 0.8354, 0.007, 0.9176], ["O", 0.6679, 0.8146, 0.9595], ["O", 0.0959, 0.3547, 0.7118], ["Ti", 0.3527, 0.0337, 0.8718], ["Si", 0.9998, 0.8326, 0.8748], ["Ti", 0.4476, 0.0105, 0.7909], ["O", 0.2937, 0.1577, 0.7425], ["O", 0.3969, 0.9827, 0.8328], ["Ti", 0.4553, 0.6309, 0.6583], ["O", 0.0159, 0.6683, 0.684], ["O", 0.23, 0.6171, 0.6972], ["O", 0.9816, 0.9317, 0.8518], ["Si", 0.7162, 0.0921, 0.7449], ["Si", 0.2283, 0.2342, 0.8898], ["O", 0.3031, 0.167, 0.8702], ["O", 0.3249, 0.018, 0.9135], ["O", 0.8616, 0.6919, 0.6424], ["Ti", 0.9477, 0.7165, 0.718], ["O", 0.0377, 0.5678, 0.8535], ["O", 0.4703, 0.4822, 0.9597], ["O", 0.8394, 0.2059, 0.8719], ["O", 0.8802, 0.6726, 0.8677], ["O", 0.0088, 0.5292, 0.641], ["O", 0.5244, 0.7049, 0.6935], ["Ti", 0.9695, 0.2097, 0.8487], ["O", 0.0121, 0.0957, 0.7299], ["O", 0.5726, 0.9334, 0.9206], ["Si", 0.683, 0.8812, 0.9267], ["Si", 0.8638, 0.0245, 0.6562], ["Si", 0.6574, 0.2952, 0.7116], ["O", 0.2996, 0.6303, 0.6399], ["O", 0.1874, 0.1862, 0.69], ["O", 0.9919, 0.7874, 0.7995], ["Ti", 0.768, 0.4347, 0.9383], ["O", 0.0406, 0.3296, 0.9208], ["O", 0.8738, 0.1637, 0.9641], ["Ti", 0.9791, 0.1506, 0.9371], ["Ti", 0.9312, 0.9003, 0.8127], ["Si", 0.057, 0.2009, 0.7024], ["O", 0.6993, 0.9543, 0.7287], ["O", 0.6554, 0.348, 0.9662], ["O", 0.0245, 0.0186, 0.9601], ["Ti", 0.1981, 0.7061, 0.8747], ["O", 0.1382, 0.2931, 0.7682], ["Si", 0.0019, 0.1439, 0.7635], ["O", 0.3184, 0.5227, 0.7414], ["O", 0.683, 0.2403, 0.9223], ["O", 0.2917, 0.0091, 0.6968], ["O", 0.9545, 0.4865, 0.9589], ["O", 0.3398, 0.3577, 0.912], ["O", 0.1716, 0.2995, 0.6373], ["O", 0.1578, 0.8667, 0.9612], ["O", 0.7883, 0.0725, 0.6339], ["Ti", 0.3024, 0.3083, 0.6589], ["O", 0.7815, 0.7165, 0.72], ["O", 0.1897, 0.3227, 0.9612], ["O", 0.7408, 0.8089, 0.8084], ["Ti", 0.5135, 0.0581, 0.9259], ["O", 0.9662, 0.6191, 0.7465], ["O", 0.8495, 0.0502, 0.8272], ["O", 0.5706, 0.3192, 0.7371], ["O", 0.6501, 0.7358, 0.9106], ["Ti", 0.6444, 0.6136, 0.9376], ["Ti", 0.7262, 0.2695, 0.8823], ["O", 0.3399, 0.17, 0.6424], ["Si", 0.2501, 0.4938, 0.71], ["Ti", 0.4524, 0.8504, 0.8451], ["Ti", 0.8529, 0.5173, 0.6607], ["Si", 0.998, 0.8445, 0.6546], ["O", 0.1253, 0.1249, 0.9135], ["O", 0.5417, 0.1294, 0.8787], ["O", 0.4606, 0.4721, 0.6402], ["O", 0.3332, 0.4574, 0.6852], ["O", 0.5763, 0.0499, 0.7623], ["O", 0.0107, 0.855, 0.909], ["Ti", 0.1416, 0.9743, 0.9353], ["Ti", 0.1764, 0.03, 0.7168], ["O", 0.3804, 0.8593, 0.8798], ["O", 0.6536, 0.4851, 0.9173], ["O", 0.4529, 0.1775, 0.7859], ["O", 0.7195, 0.3972, 0.6375], ["O", 0.0132, 0.8921, 0.6874], ["O", 0.615, 0.8531, 0.8547], ["Si", 0.2936, 0.4287, 0.7702], ["O", 0.7941, 0.6309, 0.9593], ["O", 0.8706, 0.4603, 0.8994], ["O", 0.5668, 0.9246, 0.8092], ["O", 0.9671, 0.9705, 0.6383], ["O", 0.4162, 0.3888, 0.7707], ["O", 0.1553, 0.8502, 0.8673], ["O", 0.74, 0.217, 0.723], ["O", 0.1371, 0.2674, 0.8673], ["Ti", 0.0897, 0.75, 0.7731], ["O", 0.5829, 0.7499, 0.6345], ["O", 0.7711, 0.4423, 0.696], ["O", 0.291, 0.5118, 0.7983], ["O", 0.7529, 0.396, 0.853], ["O", 0.5511, 0.1987, 0.6863], ["O", 0.5143, 0.0609, 0.6349], ["Si", 0.4376, 0.2613, 0.7591], ["O", 0.1037, 0.6089, 0.7922], ["Ti", 0.4164, 0.0636, 0.6648], ["Ti", 0.1915, 0.6929, 0.6666], ["Si", 0.3311, 0.335, 0.9469], ["O", 0.0209, 0.3456, 0.8234], ["O", 0.2472, 0.5931, 0.9622], ["Si", 0.6946, 0.9113, 0.8241], ["O", 0.1324, 0.8531, 0.6382], ["O", 0.8583, 0.1491, 0.7644], ["O", 0.295, 0.6721, 0.843], ["O", 0.9435, 0.1532, 0.6778], ["O", 0.337, 0.8575, 0.6667], ["O", 0.7715, 0.8885, 0.6747], ["O", 0.16, 0.6293, 0.9085], ["Si", 0.8854, 0.5293, 0.8673], ["Ti", 0.1554, 0.5299, 0.8176], ["O", 0.2846, 0.8798, 0.7767], ["Ti", 0.1058, 0.499, 0.9372], ["Ti", 0.6946, 0.8125, 0.7085], ["O", 0.4904, 0.0378, 0.9626], ["O", 0.0824, 0.8681, 0.7397], ["O", 0.0079, 0.0338, 0.7849], ["O", 0.3327, 0.1962, 0.9588]]}, "structure_after_r2scan": {"lattice_angstrom": [[9.567, 5.524, 0.0], [-9.567, 5.524, 0.0], [0.0, 0.0, 46.752]], "sites_fractional": [["Ga", 0.0025, 0.5026, 0.6016], ["Ga", 0.1648, 0.8372, 0.5995], ["Ga", 0.9981, 0.9998, 0.5973], ["Ga", 0.1684, 0.333, 0.599], ["Ga", 0.3329, 0.6677, 0.6006], ["Ga", 0.3373, 0.1657, 0.6019], ["Ga", 0.5, 0.4986, 0.6007], ["Ga", 0.6613, 0.8291, 0.5996], ["Ga", 0.5032, 0.0042, 0.5984], ["Ga", 0.6731, 0.3377, 0.601], ["Ga", 0.8354, 0.6679, 0.6007], ["Ga", 0.8298, 0.1591, 0.5991], ["N", 0.1676, 0.67, 0.5872], ["N", 0.3319, 0.0008, 0.5862], ["N", 0.1692, 0.1648, 0.5865], ["N", 0.3344, 0.5016, 0.5863], ["N", 0.4976, 0.8344, 0.586], ["N", 0.5022, 0.3326, 0.5875], ["N", 0.6677, 0.6628, 0.5869], ["N", 0.8299, 0.9927, 0.5846], ["N", 0.6722, 0.1727, 0.5857], ["N", 0.8396, 0.5055, 0.5862], ["N", 0.9976, 0.8331, 0.5856], ["N", 0.9994, 0.3324, 0.5879], ["Ga", 0.1668, 0.667, 0.5451], ["Ga", 0.3329, 0.0005, 0.5446], ["Ga", 0.1679, 0.1665, 0.5446], ["Ga", 0.334, 0.5007, 0.5447], ["Ga", 0.4994, 0.8333, 0.5445], ["Ga", 0.5005, 0.3331, 0.5453], ["Ga", 0.6672, 0.6658, 0.5449], ["Ga", 0.8324, 0.9987, 0.5437], ["Ga", 0.6677, 0.1683, 0.5444], ["Ga", 0.8344, 0.501, 0.5449], ["Ga", 0.9992, 0.8325, 0.5442], ["Ga", 0.9996, 0.3336, 0.5452], ["N", 0.0, 0.5, 0.5309], ["N", 0.1667, 0.8333, 0.5309], ["N", 0.0, 0.0, 0.5309], ["N", 0.1667, 0.3333, 0.5309], ["N", 0.3333, 0.6667, 0.5309], ["N", 0.3333, 0.1667, 0.5309], ["N", 0.5, 0.5, 0.5309], ["N", 0.6667, 0.8333, 0.5309], ["N", 0.5, 0.0, 0.5309], ["N", 0.6667, 0.3333, 0.5309], ["N", 0.8333, 0.6667, 0.5309], ["N", 0.8333, 0.1667, 0.5309], ["Ga", 0.0, 0.5, 0.489], ["Ga", 0.1667, 0.8333, 0.489], ["Ga", 0.0, 0.0, 0.489], ["Ga", 0.1667, 0.3333, 0.489], ["Ga", 0.3333, 0.6667, 0.489], ["Ga", 0.3333, 0.1667, 0.489], ["Ga", 0.5, 0.5, 0.489], ["Ga", 0.6667, 0.8333, 0.489], ["Ga", 0.5, 0.0, 0.489], ["Ga", 0.6667, 0.3333, 0.489], ["Ga", 0.8333, 0.6667, 0.489], ["Ga", 0.8333, 0.1667, 0.489], ["N", 0.1667, 0.6667, 0.4753], ["N", 0.3333, 1.0, 0.4753], ["N", 0.1667, 0.1667, 0.4753], ["N", 0.3333, 0.5, 0.4753], ["N", 0.5, 0.8333, 0.4753], ["N", 0.5, 0.3333, 0.4753], ["N", 0.6667, 0.6667, 0.4753], ["N", 0.8333, 1.0, 0.4753], ["N", 0.6667, 0.1667, 0.4753], ["N", 0.8333, 0.5, 0.4753], ["N", 0.0, 0.8333, 0.4753], ["N", 1.0, 0.3333, 0.4753], ["Ga", 0.1667, 0.6667, 0.4335], ["Ga", 0.3333, 1.0, 0.4335], ["Ga", 0.1667, 0.1667, 0.4335], ["Ga", 0.3333, 0.5, 0.4335], ["Ga", 0.5, 0.8333, 0.4335], ["Ga", 0.5, 0.3333, 0.4335], ["Ga", 0.6667, 0.6667, 0.4335], ["Ga", 0.8333, 1.0, 0.4335], ["Ga", 0.6667, 0.1667, 0.4335], ["Ga", 0.8333, 0.5, 0.4335], ["Ga", 0.0, 0.8333, 0.4335], ["Ga", 1.0, 0.3333, 0.4335], ["N", 0.0, 0.5, 0.4198], ["N", 0.1667, 0.8333, 0.4198], ["N", 0.0, 0.0, 0.4198], ["N", 0.1667, 0.3333, 0.4198], ["N", 0.3333, 0.6667, 0.4198], ["N", 0.3333, 0.1667, 0.4198], ["N", 0.5, 0.5, 0.4198], ["N", 0.6667, 0.8333, 0.4198], ["N", 0.5, 0.0, 0.4198], ["N", 0.6667, 0.3333, 0.4198], ["N", 0.8333, 0.6667, 0.4198], ["N", 0.8333, 0.1667, 0.4198], ["Ga", 0.0, 0.5, 0.3779], ["Ga", 0.1667, 0.8333, 0.3779], ["Ga", 0.0, 0.0, 0.3779], ["Ga", 0.1667, 0.3333, 0.3779], ["Ga", 0.3333, 0.6667, 0.3779], ["Ga", 0.3333, 0.1667, 0.3779], ["Ga", 0.5, 0.5, 0.3779], ["Ga", 0.6667, 0.8333, 0.3779], ["Ga", 0.5, 0.0, 0.3779], ["Ga", 0.6667, 0.3333, 0.3779], ["Ga", 0.8333, 0.6667, 0.3779], ["Ga", 0.8333, 0.1667, 0.3779], ["N", 0.1667, 0.6667, 0.3642], ["N", 0.3333, 1.0, 0.3642], ["N", 0.1667, 0.1667, 0.3642], ["N", 0.3333, 0.5, 0.3642], ["N", 0.5, 0.8333, 0.3642], ["N", 0.5, 0.3333, 0.3642], ["N", 0.6667, 0.6667, 0.3642], ["N", 0.8333, 1.0, 0.3642], ["N", 0.6667, 0.1667, 0.3642], ["N", 0.8333, 0.5, 0.3642], ["N", 0.0, 0.8333, 0.3642], ["N", 1.0, 0.3333, 0.3642], ["H", 0.3333, 1.0, 0.3424], ["H", 0.1667, 0.1667, 0.3424], ["H", 0.3333, 0.5, 0.3424], ["H", 0.5, 0.8333, 0.3424], ["H", 0.6667, 0.6667, 0.3424], ["H", 0.6667, 0.1667, 0.3424], ["H", 0.8333, 0.5, 0.3424], ["H", 0.0, 0.8333, 0.3424], ["H", 1.0, 0.3333, 0.3424], ["Ga", 0.9956, 0.5006, 0.9996], ["Ga", 0.1659, 0.8366, 0.9998], ["Ga", 0.0012, 0.0005, 0.9991], ["Ga", 0.1689, 0.3325, 0.0006], ["Ga", 0.3223, 0.6581, 0.9984], ["Ga", 0.333, 0.167, 0.9992], ["Ga", 0.498, 0.4982, 0.0016], ["Ga", 0.6669, 0.8342, 0.9991], ["Ga", 0.4993, 0.0024, 0.0005], ["Ga", 0.6648, 0.3314, 0.0039], ["Ga", 0.8299, 0.6634, 0.9991], ["Ga", 0.8378, 0.1673, 0.0013], ["N", 0.1624, 0.6684, 0.0132], ["N", 0.333, 0.0026, 0.014], ["N", 0.1666, 0.1652, 0.0143], ["N", 0.3335, 0.5003, 0.0142], ["N", 0.4945, 0.8293, 0.0113], ["N", 0.4963, 0.3318, 0.0148], ["N", 0.6644, 0.6659, 0.0132], ["N", 0.8331, 0.9968, 0.0139], ["N", 0.6698, 0.1652, 0.0145], ["N", 0.8329, 0.5014, 0.0148], ["N", 0.9954, 0.8309, 0.0129], ["N", 0.0046, 0.3387, 0.0136], ["Ga", 0.1661, 0.6671, 0.055], ["Ga", 0.333, 0.0008, 0.0554], ["Ga", 0.1667, 0.1662, 0.0554], ["Ga", 0.3331, 0.5002, 0.0556], ["Ga", 0.4989, 0.8322, 0.0544], ["Ga", 0.4983, 0.3327, 0.0561], ["Ga", 0.6668, 0.6668, 0.0552], ["Ga", 0.8337, 0.9992, 0.0554], ["Ga", 0.6673, 0.166, 0.056], ["Ga", 0.8344, 0.5014, 0.0559], ["Ga", 0.9992, 0.8331, 0.0549], ["Ga", 0.0012, 0.3347, 0.0554], ["N", 0.0, 0.5, 0.0692], ["N", 0.1667, 0.8333, 0.0692], ["N", 0.0, 0.0, 0.0692], ["N", 0.1667, 0.3333, 0.0692], ["N", 0.3333, 0.6667, 0.0692], ["N", 0.3333, 0.1667, 0.0692], ["N", 0.5, 0.5, 0.0692], ["N", 0.6667, 0.8333, 0.0692], ["N", 0.5, 0.0, 0.0692], ["N", 0.6667, 0.3333, 0.0692], ["N", 0.8333, 0.6667, 0.0692], ["N", 0.8333, 0.1667, 0.0692], ["Ga", 0.0, 0.5, 0.1111], ["Ga", 0.1667, 0.8333, 0.1111], ["Ga", 0.0, 0.0, 0.1111], ["Ga", 0.1667, 0.3333, 0.1111], ["Ga", 0.3333, 0.6667, 0.1111], ["Ga", 0.3333, 0.1667, 0.1111], ["Ga", 0.5, 0.5, 0.1111], ["Ga", 0.6667, 0.8333, 0.1111], ["Ga", 0.5, 0.0, 0.1111], ["Ga", 0.6667, 0.3333, 0.1111], ["Ga", 0.8333, 0.6667, 0.1111], ["Ga", 0.8333, 0.1667, 0.1111], ["N", 0.1667, 0.6667, 0.1248], ["N", 0.3333, 1.0, 0.1248], ["N", 0.1667, 0.1667, 0.1248], ["N", 0.3333, 0.5, 0.1248], ["N", 0.5, 0.8333, 0.1248], ["N", 0.5, 0.3333, 0.1248], ["N", 0.6667, 0.6667, 0.1248], ["N", 0.8333, 1.0, 0.1248], ["N", 0.6667, 0.1667, 0.1248], ["N", 0.8333, 0.5, 0.1248], ["N", 0.0, 0.8333, 0.1248], ["N", 1.0, 0.3333, 0.1248], ["Ga", 0.1667, 0.6667, 0.1667], ["Ga", 0.3333, 1.0, 0.1667], ["Ga", 0.1667, 0.1667, 0.1667], ["Ga", 0.3333, 0.5, 0.1667], ["Ga", 0.5, 0.8333, 0.1667], ["Ga", 0.5, 0.3333, 0.1667], ["Ga", 0.6667, 0.6667, 0.1667], ["Ga", 0.8333, 1.0, 0.1667], ["Ga", 0.6667, 0.1667, 0.1667], ["Ga", 0.8333, 0.5, 0.1667], ["Ga", 0.0, 0.8333, 0.1667], ["Ga", 1.0, 0.3333, 0.1667], ["N", 0.0, 0.5, 0.1803], ["N", 0.1667, 0.8333, 0.1803], ["N", 0.0, 0.0, 0.1803], ["N", 0.1667, 0.3333, 0.1803], ["N", 0.3333, 0.6667, 0.1803], ["N", 0.3333, 0.1667, 0.1803], ["N", 0.5, 0.5, 0.1803], ["N", 0.6667, 0.8333, 0.1803], ["N", 0.5, 0.0, 0.1803], ["N", 0.6667, 0.3333, 0.1803], ["N", 0.8333, 0.6667, 0.1803], ["N", 0.8333, 0.1667, 0.1803], ["Ga", 0.0, 0.5, 0.2222], ["Ga", 0.1667, 0.8333, 0.2222], ["Ga", 0.0, 0.0, 0.2222], ["Ga", 0.1667, 0.3333, 0.2222], ["Ga", 0.3333, 0.6667, 0.2222], ["Ga", 0.3333, 0.1667, 0.2222], ["Ga", 0.5, 0.5, 0.2222], ["Ga", 0.6667, 0.8333, 0.2222], ["Ga", 0.5, 0.0, 0.2222], ["Ga", 0.6667, 0.3333, 0.2222], ["Ga", 0.8333, 0.6667, 0.2222], ["Ga", 0.8333, 0.1667, 0.2222], ["N", 0.1667, 0.6667, 0.2359], ["N", 0.3333, 1.0, 0.2359], ["N", 0.1667, 0.1667, 0.2359], ["N", 0.3333, 0.5, 0.2359], ["N", 0.5, 0.8333, 0.2359], ["N", 0.5, 0.3333, 0.2359], ["N", 0.6667, 0.6667, 0.2359], ["N", 0.8333, 1.0, 0.2359], ["N", 0.6667, 0.1667, 0.2359], ["N", 0.8333, 0.5, 0.2359], ["N", 0.0, 0.8333, 0.2359], ["N", 1.0, 0.3333, 0.2359], ["H", 0.3333, 1.0, 0.2577], ["H", 0.1667, 0.1667, 0.2577], ["H", 0.3333, 0.5, 0.2577], ["H", 0.5, 0.8333, 0.2577], ["H", 0.6667, 0.6667, 0.2577], ["H", 0.6667, 0.1667, 0.2577], ["H", 0.8333, 0.5, 0.2577], ["H", 0.0, 0.8333, 0.2577], ["H", 1.0, 0.3333, 0.2577], ["O", 0.8505, 0.0088, 0.9182], ["O", 0.6783, 0.8188, 0.96], ["O", 0.1065, 0.3641, 0.7129], ["Ti", 0.3737, 0.0426, 0.8718], ["Si", 0.0234, 0.8424, 0.8752], ["Ti", 0.4642, 0.0205, 0.7913], ["O", 0.304, 0.1643, 0.7439], ["O", 0.4188, 0.9922, 0.8329], ["Ti", 0.4658, 0.6417, 0.6587], ["O", 0.022, 0.6716, 0.6843], ["O", 0.2393, 0.6253, 0.6981], ["O", 0.004, 0.9416, 0.8524], ["Si", 0.7346, 0.1015, 0.7463], ["Si", 0.2459, 0.2414, 0.8899], ["O", 0.3216, 0.1742, 0.8707], ["O", 0.3457, 0.0261, 0.9135], ["O", 0.8689, 0.6973, 0.6428], ["Ti", 0.9603, 0.7262, 0.7185], ["O", 0.0606, 0.5768, 0.8543], ["O", 0.4796, 0.481, 0.9601], ["O", 0.8623, 0.214, 0.873], ["O", 0.9037, 0.6818, 0.8687], ["O", 0.0144, 0.532, 0.6412], ["O", 0.534, 0.7128, 0.6941], ["Ti", 0.9916, 0.2218, 0.8489], ["O", 0.0266, 0.1058, 0.7307], ["O", 0.589, 0.9393, 0.9208], ["Si", 0.6971, 0.884, 0.9272], ["Si", 0.8719, 0.0325, 0.6571], ["Si", 0.6718, 0.2964, 0.7121], ["O", 0.3099, 0.6427, 0.6405], ["O", 0.197, 0.1974, 0.6904], ["O", 0.0144, 0.7971, 0.8002], ["Ti", 0.7793, 0.4366, 0.9387], ["O", 0.0546, 0.3365, 0.9217], ["O", 0.8866, 0.1673, 0.9644], ["Ti", 0.9932, 0.1549, 0.9376], ["Ti", 0.9543, 0.9108, 0.8132], ["Si", 0.0667, 0.2108, 0.703], ["O", 0.7156, 0.9622, 0.7302], ["O", 0.6618, 0.3482, 0.9658], ["O", 0.0373, 0.0225, 0.9602], ["Ti", 0.2223, 0.7162, 0.8748], ["O", 0.1557, 0.3044, 0.7689], ["Si", 0.0202, 0.1545, 0.7645], ["O", 0.334, 0.5321, 0.7414], ["O", 0.7034, 0.246, 0.9227], ["O", 0.3024, 0.0297, 0.6961], ["O", 0.9604, 0.4902, 0.9594], ["O", 0.3561, 0.3629, 0.9125], ["O", 0.1787, 0.3061, 0.6377], ["O", 0.1727, 0.8721, 0.9615], ["O", 0.7997, 0.0845, 0.6349], ["Ti", 0.3112, 0.3164, 0.659], ["O", 0.7931, 0.7246, 0.7209], ["O", 0.1993, 0.3196, 0.9617], ["O", 0.7644, 0.8203, 0.8092], ["Ti", 0.5312, 0.0648, 0.9262], ["O", 0.9814, 0.6292, 0.7467], ["O", 0.8723, 0.062, 0.8277], ["O", 0.5811, 0.319, 0.7369], ["O", 0.6603, 0.7379, 0.911], ["Ti", 0.6523, 0.611, 0.937], ["Ti", 0.7469, 0.2767, 0.8827], ["O", 0.352, 0.1801, 0.6427], ["Si", 0.2612, 0.5023, 0.7105], ["Ti", 0.4761, 0.86, 0.8453], ["Ti", 0.8593, 0.5202, 0.661], ["Si", 0.0051, 0.8505, 0.6548], ["O", 0.1409, 0.1327, 0.9135], ["O", 0.563, 0.1393, 0.8787], ["O", 0.4681, 0.4815, 0.6404], ["O", 0.3424, 0.4664, 0.6853], ["O", 0.5944, 0.0614, 0.7632], ["O", 0.0347, 0.8656, 0.9093], ["Ti", 0.162, 0.9849, 0.9361], ["Ti", 0.186, 0.0423, 0.7177], ["O", 0.4044, 0.8708, 0.8798], ["O", 0.6676, 0.4864, 0.9165], ["O", 0.4668, 0.1864, 0.7868], ["O", 0.7236, 0.401, 0.638], ["O", 0.0224, 0.8978, 0.6876], ["O", 0.6393, 0.8654, 0.8551], ["Si", 0.3118, 0.4393, 0.7703], ["O", 0.7993, 0.6321, 0.9596], ["O", 0.8955, 0.4704, 0.9007], ["O", 0.5907, 0.9366, 0.8096], ["O", 0.9736, 0.9766, 0.6389], ["O", 0.4342, 0.3991, 0.7705], ["O", 0.1783, 0.86, 0.8673], ["O", 0.7616, 0.2275, 0.7245], ["O", 0.1598, 0.2808, 0.8675], ["Ti", 0.1086, 0.7599, 0.7732], ["O", 0.5959, 0.7627, 0.6356], ["O", 0.7796, 0.4448, 0.6963], ["O", 0.3116, 0.5232, 0.7985], ["O", 0.7769, 0.4058, 0.8541], ["O", 0.5708, 0.1938, 0.687], ["O", 0.5142, 0.054, 0.6349], ["Si", 0.4512, 0.268, 0.7596], ["O", 0.1229, 0.6191, 0.7925], ["Ti", 0.4276, 0.0681, 0.6656], ["Ti", 0.1983, 0.6984, 0.6675], ["Si", 0.3406, 0.335, 0.9472], ["O", 0.04, 0.3574, 0.8237], ["O", 0.2479, 0.5876, 0.9627], ["Si", 0.7182, 0.9236, 0.8245], ["O", 0.1395, 0.8586, 0.6384], ["O", 0.875, 0.1565, 0.7661], ["O", 0.3182, 0.6812, 0.8432], ["O", 0.9515, 0.1608, 0.6788], ["O", 0.3407, 0.8639, 0.6698], ["O", 0.7812, 0.897, 0.6757], ["O", 0.1851, 0.6428, 0.9087], ["Si", 0.9094, 0.5389, 0.8685], ["Ti", 0.1762, 0.541, 0.8179], ["O", 0.3025, 0.8889, 0.7767], ["Ti", 0.111, 0.5059, 0.9365], ["Ti", 0.7042, 0.819, 0.7095], ["O", 0.5039, 0.0426, 0.9627], ["O", 0.097, 0.878, 0.7399], ["O", 0.0305, 0.0458, 0.7856], ["O", 0.3393, 0.1932, 0.9587]]}, "definitions": "The barrier for holes is the channel's valence edge less the insulator's, and that for electrons is the insulator's conduction edge less the channel's. By our own rule, the glass's valence edge passes over one filled level for every 20 anions, which in oxides usually puts it 0.2 to 0.7 eV under the highest, and with nitrogen can put it further. Its conduction edge passes over up to as many empty levels that are spread over fewer than ten atoms.", "run_times": ["r²SCAN and HSE06 on the channel's crystal (4 atoms): 11 s on 16 vCPUs (Intel Xeon).", "melt, quench and vibrations of the glass with PET-MAD, 6 runs (105 atoms): 3,016 to 3,149 s each on 4 vCPUs (AMD EPYC).", "r²SCAN relaxation of the glass in the DFT code, 6 runs (105 atoms): 225 to 812 s each on 16 vCPUs (AMD EPYC, Intel Xeon).", "levels of the glass in the DFT code, once with HSE06 and twice with dielectric-dependent PBE0, 6 runs (105 atoms): 251 to 456 s each on 16 vCPUs (AMD EPYC, Intel Xeon).", "melt and quench of the insulator on the channel with PET-MAD, 10 runs (291 atoms): 1,363 to 3,841 s each on 16 vCPUs (AMD EPYC).", "r²SCAN relaxation of the stack in the DFT code, 10 runs (381 atoms): 324 to 1,009 s each on 16 vCPUs (AMD EPYC, Intel Xeon)."]}